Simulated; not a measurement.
{"formula": "CaCu3Ge4O12", "space_group": "Im-3", "property": "magnetic ordering temperature, exchange couplings and magnons", "method": {"name": "r²SCAN fit to collinear orders' energies, with a classical Monte Carlo", "program": "The DFT code and UppASD 6.0.2", "known_error": "Our tests had too few crystals with such spins to give its error."}, "notes": ["The couplings are from the energies of collinear orders, with the relaxed crystal held. 12 runs were made, in cells of up to 40 atoms. The k-meshes have 30 to 64 points.", "The magnons are from linear spin-wave theory without anisotropy.", "This fit gave KCuF₃ five times its measured temperature, so with spins on Cu its temperatures may be far too high.", "The Curie–Weiss temperature is much rougher than an ordering temperature, and can have the wrong sign where couplings compete.", "A coupling's neighbours are the number of such pairs that an atom of its first site has, on average.", "With the same couplings, quantum spins S would have mean-field and Curie–Weiss temperatures (S + 1)/S times as large as these classical ones.", "The remaining notes are on the crystal's structure and ground state.", "The measured crystal that matches it was made under high pressure, and may be only metastable at normal pressure.", "r²SCAN can choose the wrong magnetic order, or give one to a crystal that really has none."], "caution": "Some of these results are doubtful; see the notes after them.", "structure": {"cell": {"a": 7.218}, "sites": [["Ca", "2a", 0, 0, 0], ["Cu", "6b", 0, 0.5, 0.5], ["Ge", "8c", 0.25, 0.25, 0.25], ["O", "24g", 0, 0.1844, 0.3007]], "relaxed_in": "r²SCAN", "starting_structure": "a measured one from the Crystallography Open Database"}, "values": {"curie_temperature_K": 11, "mean_field_temperature_K": 14, "curie_weiss_temperature_K": 14, "model_keeps_the_order": true, "magnon_bandwidth_meV": 11, "spin_wave_stiffness_meV_Å2": 27, "exchange_stiffness_pJ_per_m": 0.17, "mean_spins_with_what_they_induce_μB": {"Cu": 1.0}, "chief_couplings": [{"pair": "Cu–Cu", "distance_Å": 3.61, "neighbours": 4, "J_meV": 0.22}, {"pair": "Cu–Cu", "distance_Å": 5.1, "neighbours": 8, "J_meV": 0.33}]}, "measured": ["The measured magnetic order is ferromagnetic, at 5 K, by magnetisation measurements, on a polycrystal (Cheng et al., Physical Review B, 2011).", "The measured Curie temperature is 11.9 ± 0.6 K, by Kouvel–Fisher analysis of magnetisation, on a polycrystal (Cheng et al., Physical Review B, 2011).", "The measured Weiss temperature is 14.2 K, by a Curie–Weiss fit, on a polycrystal (Cheng et al., Physical Review B, 2011).", "A real order can be non-collinear, or repeat over a longer distance than any of the few arrangements that are calculated.", "A measured Weiss temperature is the intercept of a fit, and depends on the range that is fitted and on the crystal field as well as on the exchange."], "ground_state": {"method": "r²SCAN", "program": "dft", "energy_above_hull_meV_per_atom": 45, "magnetic_order": "ferromagnetic"}, "notes_on_the_results": {"notes": ["They are fitted to E = −Σ J e·e over pairs of unit vectors, so a positive J favours parallel spins. There are 6 couplings, out to 7.2 Å, which take in those of longer bonds. Of the couplings, 4 are too small to tell from none, and taken as none. The fit misses the energies by 0.14 meV per spin, where those energies span 2.6 meV per spin. So large a misfit could hide weak couplings that matter, so the results are rough.", "All of one atom's couplings add up to: Cu +3.53 meV.", "In the model this order is stable against every small turn, so no spiral, canting or other order lies lower.", "The remaining notes are on the crystal's structure and ground state.", "Without a U, the gap in r²SCAN of a compound with moments on an open d shell can be several times too narrow."]}, "run_times": {"this_property": ["r²SCAN single point, 8 runs (40 atoms, spin-polarised): from 18 s (32 k-points) to 46 s (30 k-points) on 16 vCPUs (AMD EPYC), summing to 3.8 min.", "r²SCAN single point, 4 runs (spin-polarised): from 13 s (20 atoms, 4×4×4 k-mesh) to 37 s (40 atoms, 32 k-points) on 4 vCPUs (AMD EPYC), summing to 91 s.", "UppASD, classical Heisenberg Monte Carlo temperature scan with the model's ground state and spin waves (3 spins and 18 couplings per cell, supercells of some thousands of spins): 17 s on 16 vCPUs (AMD EPYC).", "Together these used 71 vCPU-minutes."]}}